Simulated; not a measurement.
{"formula": "NiCoAsO6", "space_group": "P-31c", "property": "surface energy and work function", "of": {"face": "(1 0 -1 0)", "termination": "AsO2 (out of CoAsO4), with CoO2 (out of CoAsO4) at 1.27 Å and Ni2O4 at 2.71 Å beneath it as cut"}, "method": {"name": "r²SCAN on a slab", "program": "dft", "known_error": "In our r²SCAN tests on four faces of Fe and Ni, work functions were 0.25 to 1.0 eV too low, and Fe's mean surface energy matched measurement; other magnets' are untested."}, "notes": ["The slab was started in the crystal's magnetic order, and no other was tried at the face.", "The surface stress is rough: in our test on one face of a metal, it went from 0.8 to 1.9 N/m with the mesh and the thickness.", "The moments are sizes, for each element's outermost atoms, however deep those lie. Each is within a sphere whose radius is about 0.4 of its atom's shortest bond, so a change in that bond at the face changes the value by that alone.", "The cut isn't flat, but goes round some atoms.", "The cut breaks 9.9 As–O (1.83 Å) and 9.9 Ni–O (2.02 Å) bonds per nm², for the two new faces together.", "In r²SCAN+U (U = 2.4 eV on Ni and 2.3 eV on Co) the crystal is a metal. Here it's relaxed and cut without the U, which our slabs keep only for closed shells, or for magnets with a clear gap. The slab's d or f electrons may still have settled in other orbitals than the crystal's, which isn't checked directly.", "The slab's atoms weren't shaken in DFT, so any distortion that orders the orbitals at the face may have been missed. In our tests with a U on six faces whose ions have a choice of orbitals, shaking lowered two surface energies, by 12 and 23%.", "The slab is bare and stoichiometric. A learned potential (PET-OMat) chose its cut and starting positions, from which r²SCAN relaxed it. A reconstruction may have been missed, and no other thickness was tried.", "The remaining notes are on the crystal's structure and ground state.", "Without a U, r²SCAN can turn an insulating oxide or halide with moments into a metal.", "r²SCAN can give a metal moments that are too large, or that the real one lacks, and can choose the wrong order."], "caution": "The crystal's structure or ground state is in some doubt; see the notes after the results.", "structure": {"cell": {"a": 4.768, "c": 8.459}, "sites": [["Ni", "2b", 0, 0, 0], ["Co", "2c", "1/3", "2/3", 0.25], ["As", "2d", "2/3", "1/3", 0.25], ["O", "12i", 0.0031, 0.3538, 0.6333]], "relaxed_in": "r²SCAN", "starting_structure": "a calculated one from the Alexandria database", "slab": {"atoms": 54, "thickness_A": 12.4, "surface_cell": {"a": 4.77, "b": 8.46, "gamma": 90.0}}}, "values": {"surface_energy_J_per_m2": 1.2, "work_function_eV": 7.11, "tensile_surface_stress_averaged_over_directions_N_per_m": -0.3, "outer_atoms_move_out_from_slab_middle_A": {"O": 0.19, "As": -0.38}, "moment_within_spheres_of_topmost_atoms_μB": {"Co": 0.38, "Ni": 1.69}, "their_moment_within_spheres_in_the_crystal_μB": {"Co": 0.76, "Ni": 1.79}}, "ground_state": {"method": "r²SCAN", "program": "dft", "energy_above_hull_meV_per_atom": 60, "magnetic_order": "ferromagnetic"}, "notes_on_the_results": {"notes": ["Another cut of this face gives 1.46 J/m².", "The remaining notes are on the crystal's structure and ground state.", "The Ni and Co ions lie on a symmetry axis and, by a rough count from the net moment, may have their d level partly filled. Uniform strains that split it led to no clearly lower state, but no run started from a Jahn–Teller distortion that alternates from ion to ion. So r²SCAN could have missed a gap that needs such a distortion, or an order of the orbitals or charges."]}, "run_times": {"this_property": ["The learned potential PET-OMat, first guess at the structure, which DFT may not use (18 atoms): 10 s on 4 vCPUs (AMD EPYC).", "The learned potential PET-OMat, screening and relaxations of candidate slabs, 4 runs: from 49 s (at most 96 atoms, 1 face) to 6.6 min (at most 96 atoms, 10 faces) on 16 vCPUs (AMD EPYC), summing to 12 min.", "r²SCAN relaxation in a fixed cell, 5 runs (spin-polarised, cell with vacuum): from 99 s (36 atoms, 64 k-points, 5 steps) to 11 min (90 atoms, 20 k-points, 8 steps) on 16 vCPUs, summing to 22 min.", "r²SCAN single point, 9 runs (spin-polarised): from 38 s (18 atoms, 1,152 k-points) to 9.0 min (72 atoms, 84 k-points, cell with vacuum) on 16 vCPUs (Intel Xeon), summing to 37 min.", "Together these used 19 vCPU-hours.", "These runs were for 5 cuts of its faces together."]}}